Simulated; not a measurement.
{"formula": "Cs2Na2USe4", "space_group": "C2/m", "property": "magnetic ground state among collinear orders", "method": {"name": "r²SCAN+rVV10", "program": "dft", "known_error": "On compounds of Ce, Yb and the actinides in our tests, it told rightly whether a magnet has a net moment or is an antiferromagnet in 29 of 41, and gave moments to 30 of 43 that have no magnetic order. Its competing phases and elements may have used any of our builds. Put on one zero, their energies agreed within 0.13 meV per atom in nine of ten, but about one magnetic run in fifty ended in another state."}, "notes": ["The moments are spins alone, and a site's is that within a sphere whose radius is about 0.4 of its atom's shortest bond.", "A label such as Se1 counts that element's sites, in the structure's order.", "The values with spin–orbit coupling rest on a further run, with no atom moved and the spins started along c. All the others leave it out. A small change in an actinide's spin doesn't show that the coupling matters little.", "A partly filled 5f shell has several states in r²SCAN, and a calculation can end in one that is up to 0.1 eV per atom above the lowest, with another gap and another ranking of the magnetic orders.", "The moments on uranium are the spins alone, without the orbital moment, which opposes the spin and is usually as large or larger. The real moments on uranium, and their order, may be quite different, or they may vanish.", "r²SCAN puts the filled 5f levels of uranium too high and the empty ones too low, so the real gap may be much wider than r²SCAN's.", "With spin–orbit coupling a gap in r²SCAN+rVV10 is usually too narrow, so it needn't be nearer the real one than the gap without."], "caution": "Some of these results are doubtful; see the notes after them.", "structure": {"cell": {"a": 16.472, "b": 4.463, "c": 8.289, "beta": 110.1}, "sites": [["Cs", "4i", 0.1352, 0, 0.5615], ["Na", "4i", 0.3206, 0, 0.0267], ["U", "2a", 0, 0, 0], ["Se", "4i", 0.1828, 0, 0.1695], ["Se", "4i", 0.4933, 0, 0.2248]], "relaxed_in": "r²SCAN+rVV10", "starting_structure": "a calculated one from the Alexandria database"}, "values": {"magnetic_order": "antiferromagnetic", "kind_of_order_is_decided_in_this_method": true, "net_moment_μB_per_formula_unit": 0.0, "site_moments_μB": {"U": [2.03, -2.03], "Se1": [0.04, -0.04], "Se2": [0.04, -0.04, 0.0]}, "with_spin_orbit": {"sizes_of_spin_moments_μB": {"U": 1.88}}, "without_it_on_the_same_k_points": {"sizes_of_spin_moments_μB": {"U": 2.03}}, "list_of_orders": [{"order": "the ground state's order (spins opposed in half of the U–U pairs at 4.46 Å, none at 8.29 Å and 3/4 at 8.53 Å)", "energy_meV_per_magnetic_atom": -4.8}, {"order": "spins opposed in half of the U–U pairs at 4.46 Å, none at 8.29 Å and 1/4 at 8.53 Å", "energy_meV_per_magnetic_atom": -4.8}, {"order": "spins opposed in all of the U–U pairs at 4.46 Å, half at 8.29 Å and half at 8.53 Å", "energy_meV_per_magnetic_atom": -0.3}, {"order": "spins opposed in all of the U–U pairs at 4.46 Å, none at 8.29 Å and half at 8.53 Å", "energy_meV_per_magnetic_atom": -0.1}, {"order": "parallel spins", "energy_meV_per_magnetic_atom": 0}]}, "ground_state": {"method": "r²SCAN+rVV10", "program": "dft", "energy_above_hull_meV_per_atom": 29}, "notes_on_the_results": {"notes": ["By their coarse meshes of k-points, the list's energies can be several meV off.", "Spins are opposed in half of the U–U pairs at 4.46 Å.", "This is the lowest state found from 11 collinear starts. The list's distances and energies, per U, are from rougher runs with fewer k-points, on the structure relaxed from parallel spins. With the full k-points, and relaxed only where that promised a gain, this state lies 3.6 meV per U below parallel spins. Relaxing this order promised next to no gain, so its structure is the one to which the parallel start relaxed. The list leaves out further states, from −0.1 up.", "The ground state's band edges weren't searched for again with spin–orbit coupling, so its gap with that may be too wide."]}}